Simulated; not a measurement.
{"formula": "Ag2HgSiTe3Se", "space_group": "Cm", "property": "Seebeck coefficient against doping and temperature", "of": {"carriers": "electrons"}, "method": {"name": "Boltzmann equation at a constant relaxation time, on HSE06's bands with spin–orbit coupling, as our own script fitted them to its levels and r²SCAN's", "program": "The DFT code and BoltzTraP2 26.3.1", "known_error": "In our tests on 16 doped crystals with gaps under 1 eV in r²SCAN, it missed 66 measured coefficients by 20 μV/K in the median, and nine in ten by under 70."}, "notes": ["BoltzTraP2 interpolated the bands from 380 k-points that symmetry leaves distinct, and misses further points near the edges by about 1 meV.", "Each mass is that of one parabolic band with as many electrons and the same conductivity or Seebeck coefficient. Those are of the electrons alone, and count the undoped crystal's own among them.", "The values without an axis are for grains of all orientations side by side. In so low a symmetry the axes are the conductivity's principal ones, which are found anew at each doping and temperature.", "While one sign of carrier conducts, the coefficient depends on how the relaxation time changes with energy, and not on its length. The second set of values has scattering in proportion to the density of states, which in doped crystals missed measurements by more, nearly always falling short, and sometimes had the wrong sign.", "Doping only moves the Fermi level in the static crystal's bands, which is crude at 10²¹ per cm³. Phonon drag and polarons are left out, and whether the crystal can be so doped or so heated isn't calculated.", "The remaining notes are on the crystal's structure and ground state.", "r²SCAN+rVV10 puts Cu's and Ag's filled d levels too high, so such a compound's gap is typically 0.6 to 1.1 eV too narrow, and can close."], "caution": "Some of these results are doubtful; see the notes after them.", "values": {"net_doping_per_cm3": [1e+18, 1e+19, 1e+20, 1e+21], "seebeck_coefficient_microvolt_per_K": {"300 K": [-293, -144, -70, null], "600 K": [-438, -258, -132, null], "900 K": [-512, -341, -182, null]}, "seebeck_coefficient_with_scattering_by_density_of_states_microvolt_per_K": {"300 K": [-206, -55, -10, null], "600 K": [-316, -137, -35, null], "900 K": [-387, -207, -69, null]}, "seebeck_coefficient_by_axis_microvolt_per_K": {"best conducting": {"300 K": [-292, -142, -76, null], "600 K": [-442, -262, -142, null], "900 K": [-523, -352, -195, null]}, "second": {"300 K": [-282, -140, -70, null], "600 K": [-439, -263, -130, null], "900 K": [-520, -342, -176, null]}, "third": {"300 K": [-310, -155, -53, null], "600 K": [-430, -240, -102, null], "900 K": [-472, -305, -143, null]}}, "conductivity_over_relaxation_time_1e18_per_ohm_m_s": {"300 K": [0.17, 1.5, 12, null], "600 K": [0.14, 1.3, 11, null], "900 K": [0.12, 1.1, 10, null]}, "conductivity_over_relaxation_time_by_axis_1e18_per_ohm_m_s": {"best conducting": {"300 K": [0.26, 2.3, 18, null], "600 K": [0.21, 2.1, 18, null], "900 K": [0.2, 1.9, 17, null]}, "second": {"300 K": [0.14, 1.2, 10, null], "600 K": [0.11, 1.1, 9.4, null], "900 K": [0.1, 0.95, 8.5, null]}, "third": {"300 K": [0.096, 0.96, 6.3, null], "600 K": [0.086, 0.82, 5.6, null], "900 K": [0.069, 0.63, 4.8, null]}}, "undoped_seebeck_coefficient_microvolt_per_K": {"600 K": -305, "900 K": -254}, "undoped_seebeck_coefficient_with_scattering_by_density_of_states_microvolt_per_K": {"600 K": -516, "900 K": -362}, "undoped_seebeck_coefficient_by_axis_microvolt_per_K": {"best conducting": {"600 K": -248, "900 K": -250}, "second": {"600 K": -284, "900 K": -271}, "third": {"600 K": -496, "900 K": -243}}, "undoped_conductivity_over_relaxation_time_1e18_per_ohm_m_s": {"600 K": 0.00094, "900 K": 0.029}, "undoped_conductivity_over_relaxation_time_by_axis_1e18_per_ohm_m_s": {"best conducting": {"600 K": 0.0015, "900 K": 0.048}, "second": {"600 K": 0.00073, "900 K": 0.022}, "third": {"600 K": 0.00054, "900 K": 0.018}}, "undoped_carriers_of_each_sign_per_cm3": {"600 K": 4600000000000000.0, "900 K": 1.7e+17}, "fermi_level_above_the_conduction_band_bottom_eV": {"300 K": [-0.01, 0.07, 0.23, null], "600 K": [-0.11, 0.02, 0.2, null], "900 K": [-0.24, -0.06, 0.16, null]}, "conductivity_mass_in_electron_masses": {"300 K": [0.17, 0.19, 0.24, null], "600 K": [0.2, 0.21, 0.26, null], "900 K": [0.24, 0.25, 0.28, null]}, "seebeck_mass_in_electron_masses": {"300 K": [0.21, 0.27, 0.52, null], "600 K": [0.33, 0.36, 0.55, null], "900 K": [0.45, 0.47, 0.59, null]}, "highest_power_factor_over_relaxation_time_1e10_W_per_m_K2_s": {"300 K": 6.8, "600 K": 22, "900 K": 39}, "doping_at_that_power_factor_per_cm3": {"300 K": 4e+20, "600 K": 3e+20, "900 K": 3e+20}, "seebeck_coefficient_at_that_power_factor_microvolt_per_K": {"300 K": -45, "600 K": -91, "900 K": -124}, "with_a_coefficient_of_at_least_100_microvolt_per_K": {"highest_power_factor_over_relaxation_time_1e10_W_per_m_K2_s": {"300 K": 3.9, "600 K": 22}, "doping_at_that_power_factor_per_cm3": {"300 K": 3e+19, "600 K": 2e+20}, "seebeck_coefficient_at_that_power_factor_microvolt_per_K": {"300 K": -101, "600 K": -101}}, "gap_of_these_bands_eV": 0.83}, "structure": {"cell": {"a": 8.889, "b": 8.701, "c": 7.447, "beta": 125.55}, "sites": [["Ag", "4b", 0, 0.2259, 0], ["Hg", "2a", 0.4059, 0, 0.4877], ["Si", "2a", 0.9628, 0, 0.532], ["Te", "2a", 0.3158, 0, 0.7897], ["Te", "4b", 0.3719, 0.2748, 0.27], ["Se", "2a", 0.8376, 0, 0.7218]], "relaxed_in": "r²SCAN+rVV10", "starting_structure": "a calculated one from the Open Quantum Materials Database"}, "ground_state": {"method": "r²SCAN+rVV10", "program": "dft", "energy_above_hull_meV_per_atom": 45, "magnetic_order": "none"}, "notes_on_the_results": {"notes": ["The bands are r²SCAN's, corrected by a fit to HSE06's own levels at 50 k-points. Near the edges the fit misses a point that is left out of it by about 6 meV, on average.", "The bands have a gap of 0.83 eV, against a gap of 0.44 eV in r²SCAN with spin–orbit coupling. HSE06 was made self-consistent on a thin k-mesh, which can widen a narrow gap by about 0.05 eV.", "Within 0.3 eV of their bottom, the conduction bands have minima at Γ (one valley), at the zone-boundary point k = (1, 0, −0.5) (one valley, 0.07 eV higher) and at the zone-boundary point k = (0, 1, 0) (one valley, 0.19 eV higher). Here k is in the reciprocal axes of the conventional cell. Valleys with a barrier of under 15 meV between them count as one.", "The undoped crystal's own electrons and holes change the coefficient by 10 μV/K or more up to 10¹⁸ per cm³ at 900 K, and the second set's often at heavier doping and lower temperature too. Those values hang on the gap, and on giving electrons and holes the same relaxation time.", "The undoped values hang on the gap, and the coefficient above all on the assumption that electrons and holes have the same relaxation time. At 600 K they hold only for a perfect crystal, since a real one's defects can outnumber so few carriers. At 300 K the gap is too wide for the sums to give them.", "A null Seebeck coefficient at one doping is where the Fermi level would lie over 0.5 eV beyond the gap, which wasn't calculated.", "The highest power factor is sought among the dopings of 10¹⁷ to 10²¹ per cm³ that give the coefficient the carriers' own sign, and leave the Fermi level within 0.5 eV of the gap. At 300 and 600 K its coefficient is under 100 μV/K in size, so the carriers' own conduction of heat would leave a poor thermoelectric.", "The remaining notes are on the crystal's structure and ground state.", "The crystal's relaxation moved far from the starting structure."]}, "run_times": {"this_property": ["r²SCAN single point, 2 runs (8 atoms): 20 s (36 k-points) and 98 s (180 k-points) on 4 vCPUs (Intel Xeon).", "r²SCAN single point with band energies, 2 runs (8 atoms, 100 k-points): 19 s (bands at 5 k-points) and 61 s (bands at 177 k-points) on 4 vCPUs (Intel Xeon).", "r²SCAN+SOC single point with band energies, 10 runs (8 atoms, 75 k-points): from 17 s (bands at 4 k-points) to 51 s (bands at 74 k-points) on 16 vCPUs (AMD EPYC), summing to 5.9 min.", "Gaussian-process model of a hybrid's correction to the bands, 4 runs: 2 s each on 4 vCPUs (AMD EPYC), summing to 8 s.", "HSE06+SOC single point with band energies, 3 runs (8 atoms, 16 k-points, light settings): from 3.4 min (bands at 12 k-points) to 4.7 min (bands at 18 k-points) on 16 vCPUs (AMD EPYC), summing to 12 min.", "BoltzTraP2, band interpolation and Boltzmann transport (8 atoms, 10 bands, 380 irreducible k-points): 20 s on 4 vCPUs (AMD EPYC).", "BoltzTraP2, band interpolation and search for valleys (8 atoms, 10 bands, 380 irreducible k-points): 14 s on 4 vCPUs (AMD EPYC).", "Together these used 5.1 vCPU-hours."]}}